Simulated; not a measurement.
{"material": "amorphous SiO₂/largely crystalline HfO₂ with an oxide layer of 75% Ho and 25% Nb", "family": "dipole layers between amorphous silica and largely crystalline hafnia", "design": {"dopant": "Nb", "codopant": "Ho", "share": 75}, "added_cations_1e14_per_cm2": {"Ho": 5.44, "Nb": 1.81}, "method": "Learned potentials made this structure. NEP89 quenched the two films, and PET-MAD relaxed them, and then, with every mass set to 25 u, melted the middle of the stack at 5000 K, held it at 3200 K for 4.5 ps, cooled it to 1400 K in 9 ps and then to 100 K, and relaxed it. r²SCAN in our DFT code at 500 eV (PAW, Γ point, dipole correction) then relaxed it for up to 12 steps, towards 0.12 eV/Å. Atoms tagged 0 stayed where the potentials put them, and those tagged 2 moved as one body. The undoped stacks' and crystalline oxides' values were calculated beforehand in our DFT code, with the same PAW files. A threshold shift is the vacuum step of a blank, which is the same stack with a layer of HfO₂, less this stack's. The learned potential is poor for open 4f shells, so it melted Y in place of Ho, and only the DFT relaxation tells the two apart. There Ho is trivalent, with its 4f electrons held in the core, so their levels are left out of the gap.", "check_against_measurements": "This method missed its check: for six elements, differences between mean shifts were 0.32 V off, where 0.25 was allowed and predicting no change gives 0.44. That supports a large change's direction, and not its size. The other quantities are unchecked. No measured shift was compared for Ho. No measured shift was compared for Nb.", "limits": "There is no silicon channel, gate metal or fixed charge, and the layer was put at the interface by hand. The potentials have no explicit long-range electrostatics. PET-MAD's energies favour large dipoles more than r²SCAN's do, so it probably exaggerates differences between layers. The slab's free faces can set its gap. The melt's height is fixed by an assumed volume for each oxide, which the added thickness mostly repeats.", "note": "This is one small glass. Its step scatters from glass to glass by 0.6 to 1.2 V, depending on the layer, so only the mean of many is a prediction. A state's shares are as our DFT code divides it among the atoms, and another division would give other shares.", "caution": "Some of these results are doubtful; see the notes after them.", "zero_of_the_shifts": "The blank only adds HfO₂ to HfO₂, which should shift nothing, yet its vacuum step lies 0.26 ± 0.05 V from that of the stack with no layer, for an unknown cause. So the zero of these shifts is unsure by about that much, and those from the blank were mostly more negative than the measured ones.", "threshold_shift_of_all_cells_V": {"mean": -0.393, "standard_error": 0.077, "cells": 127, "mean_from_the_stack_with_no_layer": -0.137}, "r2SCAN": {"vacuum_step_hafnia_less_silica_eV": 0.572, "slab_gap_eV": 3.354, "highest_filled_state_shares": {"O": 0.95, "Si": 0.0, "Hf": 0.04, "Ho": 0.01, "Nb": 0.0}, "lowest_empty_state_shares": {"O": 0.68, "Si": 0.24, "Hf": 0.0, "Ho": 0.08, "Nb": 0.01}, "threshold_shift_V": -1.743, "largest_force_left_eV_per_angstrom": 0.072, "dopants": {"Ho": {"effective_coordination_number": 4.82, "oxygen_bond_angstrom": 2.212, "share_of_its_oxygens_on_Si": 0.17, "share_of_its_oxygens_on_Hf": 0.52}, "Nb": {"effective_coordination_number": 3.99, "oxygen_bond_angstrom": 1.869, "share_of_its_oxygens_on_Si": 0.0, "share_of_its_oxygens_on_Hf": 0.38}}, "Si_O_Si_bridges": 47, "oxygens_on_one_Si": 2, "O_O_bonds": 0}, "structure_from_the_learned_potentials": {"cell_angstrom": [10.5, 10.5, 29.0], "elements": "O O O O O Si Si O O O O O O O Si O O Si O O O Si Si Si Si O O Si O O O Si O Si O O O O O O O Si O O O Si O Si O O Si Si O O Si O Si O O Si Si O O O Si O Si O O Si O Si Hf Hf Hf Hf Hf O O O O Hf O O Hf O Hf Hf Hf O O O O Hf O Hf O O O O O O O O O O O O O O O Hf Hf O Hf O Hf O O O Hf O Hf O O O O Hf O Hf O Hf Hf Hf O O O O O O O O O Hf Ho O O Ho Nb O Ho Ho O Ho O Nb O O Ho O O O O O O O", "tags": "1110111100111110000111101000101100000110110110000100000100101100011000012121212121222121221112221112222122112112122122121111221111112122122122111111111111111111111111", "positions_angstrom": [[3.035, 8.484, 12.575], [2.422, 7.495, 10.194], [2.172, 4.557, 9.888], [6.349, 4.383, 5.601], [6.919, 9.119, 8.905], [3.197, 7.167, 11.569], [1.998, 4.379, 11.493], [4.792, 7.109, 11.347], [3.03, 7.819, 5.953], [0.044, 4.913, 8.331], [10.462, 0.413, 9.61], [8.265, 3.502, 12.156], [8.074, 0.319, 10.629], [6.703, 5.366, 11.525], [2.804, 10.132, 12.125], [4.617, 9.996, 6.122], [5.6, 1.878, 5.607], [1.66, 4.864, 8.388], [2.139, 3.711, 7.355], [4.578, 7.005, 15.389], [7.137, 8.235, 11.295], [6.846, 3.718, 11.394], [2.469, 8.862, 9.295], [7.954, 4.515, 5.865], [6.301, 6.798, 10.899], [3.749, 8.804, 8.302], [10.024, 2.492, 7.287], [2.183, 3.877, 5.734], [6.61, 3.168, 9.829], [4.959, 3.397, 7.68], [1.887, 0.182, 13.279], [9.841, 3.151, 12.617], [3.728, 3.622, 5.304], [8.817, 10.15, 6.001], [9.662, 0.844, 5.27], [1.021, 2.878, 5.139], [1.15, 9.013, 8.3], [5.6, 2.927, 12.135], [6.45, 6.601, 9.3], [2.187, 6.271, 7.792], [0.451, 4.17, 11.89], [4.242, 2.222, 11.562], [5.723, 0.973, 8.08], [9.334, 8.607, 9.81], [2.517, 9.996, 10.499], [6.803, 7.678, 8.152], [1.872, 5.429, 5.326], [10.202, 9.527, 8.784], [5.679, 7.827, 6.983], [4.189, 0.638, 12.12], [5.149, 3.364, 6.053], [10.038, 2.383, 5.659], [9.385, 9.998, 7.502], [8.171, 4.303, 7.48], [5.798, 0.552, 6.498], [4.275, 2.13, 9.947], [9.48, 3.697, 8.229], [8.848, 3.365, 5.119], [10.014, 1.713, 11.84], [4.233, 8.568, 6.788], [7.877, 9.246, 10.193], [9.216, 2.797, 9.596], [7.244, 10.468, 6.118], [8.555, 5.945, 5.348], [9.135, 7.288, 6.068], [2.939, 3.118, 11.993], [5.462, 2.411, 8.872], [8.223, 7.359, 7.427], [0.26, 7.228, 6.246], [1.817, 6.752, 6.281], [8.934, 8.699, 5.266], [9.424, 1.361, 10.389], [0.86, 1.332, 23.445], [5.085, 4.818, 19.722], [3.454, 3.082, 22.36], [10.425, 8.337, 19.732], [8.702, 6.582, 22.337], [3.669, 3.156, 20.13], [2.338, 4.831, 22.064], [6.201, 10.122, 20.067], [7.583, 4.833, 22.052], [2.43, 3.029, 18.351], [4.825, 3.086, 23.833], [7.267, 10.076, 23.87], [6.119, 1.33, 23.456], [9.012, 10.108, 20.256], [3.455, 6.584, 22.357], [7.662, 3.069, 18.517], [8.7, 10.082, 22.336], [2.011, 3.08, 23.881], [8.942, 3.109, 20.132], [8.989, 8.314, 18.372], [6.526, 8.363, 18.396], [6.12, 4.832, 23.453], [10.069, 3.082, 23.812], [0.864, 4.829, 23.447], [6.552, 4.784, 18.257], [3.738, 1.354, 18.237], [2.193, 6.469, 16.219], [4.864, 1.338, 21.875], [4.865, 8.332, 21.873], [7.268, 6.582, 23.868], [2.01, 6.582, 23.874], [3.675, 10.022, 20.153], [7.584, 8.331, 22.049], [10.111, 1.335, 21.855], [3.803, 4.838, 18.031], [0.995, 3.056, 19.883], [10.112, 8.336, 21.857], [9.076, 4.889, 18.094], [0.963, 6.519, 19.892], [6.121, 8.329, 23.452], [7.673, 6.575, 18.616], [7.268, 3.083, 23.87], [0.863, 8.333, 23.444], [3.655, 6.619, 20.065], [3.453, 10.085, 22.356], [4.824, 10.085, 23.828], [8.882, 5.518, 14.744], [2.009, 10.082, 23.877], [2.46, 10.123, 18.342], [1.361, 8.324, 18.228], [5.092, 1.362, 19.742], [6.524, 1.373, 18.248], [10.07, 6.583, 23.811], [4.824, 6.584, 23.833], [1.003, 10.138, 19.859], [5.012, 8.351, 19.769], [2.344, 3.195, 16.134], [2.333, 6.556, 18.331], [6.204, 3.09, 20.037], [10.36, 4.806, 19.716], [8.701, 3.083, 22.337], [10.393, 1.321, 19.684], [2.336, 1.334, 22.062], [10.112, 4.83, 21.859], [8.31, 2.91, 16.394], [2.339, 8.336, 22.064], [4.862, 4.837, 21.874], [2.345, 10.061, 16.273], [10.068, 10.088, 23.81], [7.583, 1.331, 22.059], [8.959, 6.479, 20.222], [7.712, 10.094, 18.681], [5.782, 8.528, 16.35], [7.492, 10.06, 16.552], [5.881, 4.752, 14.742], [1.545, 1.273, 15.274], [7.123, 6.112, 14.824], [9.009, 1.227, 18.227], [10.072, 4.342, 16.092], [6.206, 9.815, 13.332], [3.946, 8.449, 17.958], [2.886, 8.337, 15.126], [10.037, 0.564, 15.505], [8.337, 1.067, 15.762], [4.747, 9.661, 14.749], [1.161, 4.775, 18.046], [3.865, 4.994, 15.825], [6.877, 7.847, 14.038], [7.483, 0.84, 14.123], [7.198, 6.743, 16.557], [6.188, 6.561, 20.023], [2.604, 5.778, 12.176], [1.216, 1.38, 17.973], [10.256, 3.067, 14.162]]}, "structure_after_r2SCAN": {"cell_angstrom": [10.5, 10.5, 29.0], "elements": "O O O O O Si Si O O O O O O O Si O O Si O O O Si Si Si Si O O Si O O O Si O Si O O O O O O O Si O O O Si O Si O O Si Si O O Si O Si O O Si Si O O O Si O Si O O Si O Si Hf Hf Hf Hf Hf O O O O Hf O O Hf O Hf Hf Hf O O O O Hf O Hf O O O O O O O O O O O O O O O Hf Hf O Hf O Hf O O O Hf O Hf O O O O Hf O Hf O Hf Hf Hf O O O O O O O O O Hf Ho O O Ho Nb O Ho Ho O Ho O Nb O O Ho O O O O O O O", "tags": "1110111100111110000111101000101100000110110110000100000100101100011000012121212121222121221112221112222122112112122122121111221111112122122122111111111111111111111111", "positions_angstrom": [[2.832, 8.488, 12.489], [2.354, 7.463, 10.136], [2.169, 4.542, 9.87], [6.349, 4.383, 5.601], [6.925, 9.13, 8.862], [3.112, 7.171, 11.531], [1.935, 4.376, 11.469], [4.703, 7.198, 11.261], [3.03, 7.819, 5.953], [0.044, 4.913, 8.331], [10.459, 0.428, 9.58], [8.183, 3.522, 12.03], [8.052, 0.334, 10.537], [6.549, 5.379, 11.537], [2.647, 10.141, 12.055], [4.617, 9.996, 6.122], [5.6, 1.878, 5.607], [1.66, 4.864, 8.388], [2.139, 3.711, 7.355], [4.13, 6.811, 14.997], [7.096, 8.253, 11.241], [6.734, 3.727, 11.359], [2.456, 8.84, 9.274], [7.954, 4.515, 5.865], [6.229, 6.839, 10.903], [3.749, 8.804, 8.302], [10.024, 2.492, 7.287], [2.183, 3.877, 5.734], [6.554, 3.182, 9.793], [4.959, 3.397, 7.68], [1.608, 0.25, 13.036], [9.732, 3.178, 12.511], [3.728, 3.622, 5.304], [8.817, 10.15, 6.001], [9.662, 0.844, 5.27], [1.021, 2.878, 5.139], [1.15, 9.013, 8.3], [5.504, 2.913, 12.066], [6.43, 6.612, 9.301], [2.187, 6.271, 7.792], [0.376, 4.196, 11.827], [4.147, 2.205, 11.534], [5.723, 0.973, 8.08], [9.323, 8.611, 9.798], [2.497, 9.997, 10.417], [6.803, 7.678, 8.152], [1.872, 5.429, 5.326], [10.202, 9.527, 8.784], [5.679, 7.827, 6.983], [4.055, 0.627, 12.081], [5.149, 3.364, 6.053], [10.038, 2.383, 5.659], [9.385, 9.998, 7.502], [8.171, 4.303, 7.48], [5.798, 0.552, 6.498], [4.208, 2.108, 9.913], [9.48, 3.697, 8.229], [8.848, 3.365, 5.119], [9.952, 1.733, 11.785], [4.233, 8.568, 6.788], [7.862, 9.254, 10.171], [9.184, 2.8, 9.563], [7.244, 10.468, 6.118], [8.555, 5.945, 5.348], [9.135, 7.288, 6.068], [2.848, 3.105, 11.958], [5.419, 2.4, 8.875], [8.223, 7.359, 7.427], [0.26, 7.228, 6.246], [1.817, 6.752, 6.281], [8.934, 8.699, 5.266], [9.389, 1.356, 10.341], [0.216, 1.176, 23.0], [4.481, 4.667, 19.314], [2.81, 2.927, 21.915], [9.816, 8.188, 19.3], [8.058, 6.426, 21.892], [3.069, 3.011, 19.695], [1.694, 4.675, 21.619], [5.58, 9.976, 19.613], [6.939, 4.677, 21.607], [1.864, 2.892, 17.935], [4.181, 2.931, 23.388], [6.623, 9.921, 23.425], [5.475, 1.175, 23.011], [8.392, 9.969, 19.804], [2.811, 6.428, 21.912], [7.044, 2.946, 18.084], [8.056, 9.926, 21.891], [1.367, 2.924, 23.436], [8.332, 2.923, 19.673], [8.39, 8.148, 17.944], [5.932, 8.19, 18.008], [5.476, 4.676, 23.008], [9.425, 2.926, 23.367], [0.22, 4.674, 23.002], [5.92, 4.633, 17.815], [3.132, 1.191, 17.84], [1.693, 6.282, 15.813], [4.22, 1.183, 21.43], [4.221, 8.177, 21.428], [6.624, 6.426, 23.423], [1.366, 6.427, 23.429], [3.05, 9.831, 19.7], [6.94, 8.176, 21.604], [9.467, 1.18, 21.41], [3.205, 4.724, 17.653], [0.388, 2.908, 19.455], [9.468, 8.18, 21.412], [8.455, 4.767, 17.728], [0.355, 6.36, 19.462], [5.477, 8.174, 23.007], [7.072, 6.414, 18.235], [6.624, 2.928, 23.425], [0.219, 8.177, 22.999], [3.035, 6.49, 19.632], [2.809, 9.93, 21.911], [4.18, 9.93, 23.383], [8.348, 5.388, 14.321], [1.365, 9.927, 23.432], [1.842, 9.982, 17.924], [0.761, 8.164, 17.801], [4.502, 1.212, 19.311], [5.94, 1.235, 17.791], [9.426, 6.428, 23.366], [4.18, 6.428, 23.388], [0.376, 10.012, 19.402], [4.38, 8.191, 19.334], [2.013, 3.036, 15.804], [1.738, 6.4, 17.92], [5.604, 2.939, 19.608], [9.764, 4.654, 19.314], [8.057, 2.927, 21.892], [9.771, 1.189, 19.235], [1.692, 1.179, 21.617], [9.468, 4.675, 21.414], [7.841, 2.829, 16.017], [1.695, 8.18, 21.618], [4.218, 4.681, 21.429], [1.751, 9.931, 15.896], [9.424, 9.932, 23.365], [6.939, 1.176, 21.614], [8.36, 6.342, 19.804], [7.104, 9.926, 18.248], [5.31, 8.312, 15.968], [6.96, 9.87, 16.102], [5.383, 4.565, 14.378], [1.037, 1.216, 15.013], [6.584, 5.952, 14.43], [8.422, 1.021, 17.722], [9.509, 4.346, 15.794], [5.795, 9.769, 13.195], [3.348, 8.261, 17.449], [2.439, 8.175, 14.948], [9.516, 0.451, 15.038], [7.864, 0.956, 15.474], [4.283, 9.566, 14.532], [0.543, 4.622, 17.598], [3.393, 4.82, 15.478], [6.364, 7.719, 13.704], [6.993, 0.87, 13.825], [6.716, 6.554, 16.169], [5.572, 6.4, 19.619], [2.542, 5.772, 12.138], [0.611, 1.278, 17.496], [10.078, 3.059, 14.055]]}, "notes_on_the_results": {"known_limit": "Where our DFT code holds a lanthanide's 4f shell in the core, it uses pslibrary's PAW files with an added f projector. That projector was set by agreement with VASP, so a repeat in VASP isn't wholly independent. "}, "run_times": ["melt and quench of 2 cells with the learned potential PET-MAD, 64 runs (166 atoms): 2,017 to 4,886 s each on 4 vCPUs (AMD EPYC, Intel Xeon).", "r²SCAN relaxation in our DFT code, 128 runs (166 atoms): 128 to 1,450 s each on 16 vCPUs (AMD EPYC, Intel Xeon).", "HSE06 single point in our DFT code, 4 runs (166 atoms): 413 to 630 s each on 16 vCPUs (AMD EPYC)."]}